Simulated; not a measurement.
{"formula": "Cs2BaNpF8", "space_group": "I-4m2", "property": "orbital make-up of the electronic states", "method": {"name": "r²SCAN+U (U = 1 eV on Np), with Löwdin's projections of the states", "program": "dft", "known_error": "We haven't tested it with a U on an f shell, and without a U another choice of orbitals often changes a share by 10 to 60% of itself, and typically moves a centre by 0.1 eV, or by 0.3 for an early metal's d and 0.7 for a metal's p."}, "notes": ["The DFT code projects the states on free atoms' orbitals, made orthogonal by Löwdin's method, and our own script averages over energy, so counts and shares are approximate.", "A shell's centre is the mean energy of the middle 80% of its filled states, over all its element's atoms, and its marks are the means around their 10% and 90% points. Its count includes its share of the bonds, so a formally empty shell has one too.", "What a shell has below the lowest energy that is counted, as in the 2s bands of N, O and F, is left out, so its count can be short.", "Energies are from the valence-band top, and states are counted down to −12 eV, or −17 for Cs 5p and Ba 5p. A shell may have gaps between its marks, so its centre is a mean and needn't be a level. Weight in a distant band can pull a mark far out, and the centre too.", "The U lowers the filled states of the shell that it acts on and raises the empty ones, so these figures depend on its size.", "In reality the 5f states of Np are much changed by spin–orbit coupling and by correlation, which are left out, so their figures are only a rough guide.", "The shares of the highest filled and the lowest empty state are means over any states that are degenerate with them. Those within 0.3 eV can differ, since a flatter band nearby can outweigh that state.", "The rest of the states lies in shells that aren't named, such as most elements' outer s, or in no orbital, as between the atoms. Most metals' empty p shells aren't projected on, so their neighbours' counts and shares take in part of that weight.", "The empty d shell of Ba is projected on for the shares, and not for the counts.", "The empty d shell of Cs isn't projected on, so the other atoms' shares take in part of that weight.", "The d shells of Ba and Np are wide enough to take in part of the neighbours' states, so their weight in the filled states can be too high.", "These states are calculated without spin–orbit coupling, which would split Ba 5p and Cs 5p.", "The remaining notes are on the crystal's structure and ground state.", "The ground state's moments on neptunium are the spins alone, without the orbital moments that spin–orbit coupling brings. The real moments on neptunium, and their order, may be quite different, or they may vanish.", "With spin–orbit coupling a gap in r²SCAN+U is usually too narrow, so it needn't be nearer the real one than the gap without.", "r²SCAN+U can choose the wrong magnetic order, or give one to a crystal that really has none."], "caution": "The crystal's structure or ground state is in some doubt; see the notes after the results.", "values": {"filled_shells": {"Cs 5p": {"electrons_per_atom": 5.9, "centre_eV": -6.0, "lower_mark_eV": -6.5, "upper_mark_eV": -3.9}, "Ba 5p": {"electrons_per_atom": 5.9, "centre_eV": -10.63, "lower_mark_eV": -10.7, "upper_mark_eV": -10.0}, "Np 6d": {"electrons_per_atom": 1.1, "centre_eV": -3.87, "lower_mark_eV": -4.9, "upper_mark_eV": -3.4}, "Np 5f": {"electrons_per_atom": 3.6, "centre_eV": -0.6, "lower_mark_eV": -3.2, "upper_mark_eV": 0.0}, "F 2p": {"electrons_per_atom": 5.6, "centre_eV": -2.88, "lower_mark_eV": -4.1, "upper_mark_eV": -2.0}}, "shares_within_0.3_eV_of_the_valence_band_top_percent": {"Np 5f": 87, "F 2p": 11, "the rest": 1}, "shares_within_0.3_eV_of_the_conduction_band_bottom_percent": {"Np 5f": 94, "F 2p": 5, "the rest": 1}, "shares_of_the_highest_filled_state_percent": {"Np 5f": 85, "F 2p": 13, "the rest": 1}, "shares_of_the_lowest_empty_state_percent": {"Np 5f": 94, "F 2p": 4, "the rest": 1}, "other_spins_edge_below_the_valence_band_top_eV": 1.81, "other_spins_edge_above_the_conduction_band_bottom_eV": 1.01, "top_and_bottom_have_opposite_spins": false}, "structure": {"cell": {"a": 6.47, "c": 11.642}, "sites": [["Cs", "2a", 0, 0, 0], ["Cs", "2c", 0, 0.5, 0.25], ["Ba", "2b", 0, 0, 0.5], ["Np", "2d", 0, 0.5, 0.75], ["F", "16j", 0.1935, 0.2837, 0.6364]], "relaxed_in": "r²SCAN+U (U = 1 eV on Np)", "starting_structure": "a calculated one from the Alexandria database"}, "ground_state": {"method": "r²SCAN+U", "program": "dft", "energy_above_hull_meV_per_atom": 25, "magnetic_order": "ferromagnetic", "kind_of_order_is_decided_in_this_method": false}, "notes_on_the_results": {"notes": ["The highest energy at which Cs 5p holds most of the states is −5.76 eV, and the next band begins 1.50 eV above that. The highest energy at which Ba 5p holds most of the states is −10.61 eV, and the next band begins 4.05 eV above that.", "The remaining notes are on the crystal's structure and ground state.", "The magnetic order is undecided, since the lowest states are too close to rank with confidence.", "The electrons with a U may settle in several states, and this is the lowest that a search found in this cell."]}, "run_times": {"this_property": ["r²SCAN+U single point with density of states, 2 runs (12 atoms, 5×5×5 k-mesh, 10×10×10 k-mesh for the density of states, spin-polarised): 59 s to 2.1 min each on 16 vCPUs (Intel Xeon).", "Of these, the runs added for the analysis of the shells (methods run: r²SCAN+U) used 34 vCPU-minutes.", "Of these, the runs added for the analysis of the band edges (methods run: r²SCAN+U) used 16 vCPU-minutes.", "A calculation may also rest on runs that weren't added for it."]}}